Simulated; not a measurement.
{"formula": "MnF2", "space_group": "Pnma", "property": "Bader charges", "method": {"name": "r²SCAN+U (U = 1.7 eV on Mn), with Bader's analysis of the density", "program": "our DFT code", "known_error": "In our tests on over 100 crystals, our DFT code's and VASP's mean charges of an element differed by 0.01 e in the median, and by about 0.3 e at most, in perchlorates, where our DFT code's match a calculation with all the electrons."}, "notes": ["A Bader charge is not an oxidation state: in a salt it's usually smaller, and in an alloy it also counts how the atoms share the space.", "Our own script averages the atoms' charges, and gives any maximum of the density on a bond between two like atoms of a non-metal or metalloid to those atoms.", "The remaining notes are on the crystal's structure and ground state.", "In our tests on five chlorides and bromides, the gap in r²SCAN with a U was up to 1.5 eV too narrow. We have tested no fluoride, whose gap may be several eV too narrow.", "r²SCAN+U can choose the wrong magnetic order, or give one to a crystal that really has none."], "caution": "The crystal's structure or ground state is in some doubt; see the notes after the results.", "structure": {"cell": {"a": 5.573, "b": 3.464, "c": 6.693}, "sites": [["Mn", "4c", 0.2439, 0.25, 0.1008], ["F", "4c", 0.1376, 0.25, 0.415], ["F", "4c", 0.5077, 0.25, 0.6551]], "relaxed_in": "r²SCAN+U (U = 1.7 eV on Mn)", "starting_structure": "a calculated one from the Materials Cloud three-dimensional crystals database, as copied in the data set Massive Atomic Diversity"}, "values": {"mean_charges_e": {"Mn": 1.67, "F": -0.83}, "mean_basin_volumes_Å3": {"Mn": 9.7, "F": 11.3}}, "ground_state": {"method": "r²SCAN+U", "program": "our DFT code", "energy_above_hull_meV_per_atom": 57, "magnetic_order": "antiferromagnetic"}, "notes_on_the_results": {"notes": ["The remaining notes are on the crystal's structure and ground state.", "The crystal lies 57 meV per atom above another structure of this formula, a measured one (COD 9007535) in space group P4_2/mnm."]}, "run_times": {"this_property": ["Our DFT code, r²SCAN+U single point with Bader charges (12 atoms, 280 k-points, spin-polarised): 26 s on 16 vCPUs (AMD EPYC)."]}}